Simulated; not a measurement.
{"formula": "Cu3AsS4", "space_group": "P-43m", "property": "dilute substitutional solute", "of": {"solute": "Mn"}, "method": {"name": "r²SCAN supercell, relaxed in a fixed cell and corrected for its strain", "program": "dft", "known_error": "In pure non-magnetic metals, plain r²SCAN missed 22 measured heats of solution by 0.13 eV on average and up to 0.5, 32 changes of volume by 0.6 Å³ and up to 3.8, with transition metals' the worst, and 18 bindings with a vacancy by 0.07 eV and up to 0.2, and all three heats at saturation were 0.3 to 0.7 eV too high; no compound was checked."}, "notes": ["One atom of Mn took the place of one of As or Cu or S in a supercell of 64 atoms that repeats every 10.5 Å, and the atoms were relaxed in the fixed cell. Each of three unlike sites was calculated.", "The remaining notes are on the crystal's structure and ground state.", "A real form can lie above another if it is made at high pressure or temperature. DFT can also misrank two forms, as r²SCAN puts rutile above anatase, and hcp Co above bcc.", "r²SCAN puts Cu's and Ag's filled d levels too high, so such a compound's gap is typically 0.6 to 1.1 eV too narrow, and can close."], "values": {"replaces": "As", "heat_of_solution_from_its_element_eV": -2.52, "chemical_potential_of_the_replaced_atom_for_that_heat_from_its_element_eV": -0.7, "heat_of_solution_at_saturation_eV": -0.05, "change_of_volume_Å3_per_solute_atom": -2.5, "solute_moment_μB": 3.7}, "structure": {"cell": {"a": 5.259}, "sites": [["Cu", "3c", 0, 0.5, 0.5], ["As", "1a", 0, 0, 0], ["S", "4e", 0.2525, 0.2525, 0.2525]], "relaxed_in": "r²SCAN", "starting_structure": "a calculated one from the Materials Project"}, "ground_state": {"method": "r²SCAN", "program": "dft", "energy_above_hull_meV_per_atom": 37, "magnetic_order": "none"}, "notes_on_the_results": {"notes": ["Its heat of solution on As is −2.52 eV, counted from antiferromagnetic δ-Mn (space group Im-3m, lower in r²SCAN than its usual form), so dissolving it gives off heat. By these energies the host lies above a mixture of other phases, and so can't grow in equilibrium. The conditions that those would set stand in for its growth, with a chemical potential, counted from the element at 0 K, of −0.70 eV for As. The heat would be −1.55 eV on Cu and 0.99 eV on S. At saturation the heat on As is −0.05 eV, with chemical potentials, counted from the elements at 0 K, of −2.47 eV for Mn and −0.70 eV for As, in equilibrium with elemental S, solid Cu₉As₄S₁₂ (structure by analogy), solid CuS from our own calculations and solid CuMn₂S₄ (structure by analogy). That heat depends on how stable solid Cu₉As₄S₁₂, solid CuS and solid CuMn₂S₄ really are, for which only a predicted structure was used. With little or no cost even then, it may dissolve far beyond the dilute limit, or form a compound that isn't listed. The host lies 37 meV per atom above its competing phases of other formulas, and is taken as level with them for the chemical potentials, which is a convention: setting them by the host and some of those phases could move a heat by many times that much.", "With the Mn on As, relaxing moves the nearest atoms: 4 S by 0.02 Å outwards. The Mn stays on the site, and as nearest neighbours has 4 S at 2.31 Å. By the cell's stress and the host's bulk modulus, each atom of Mn would shrink the crystal by 2.5 Å³, or 14% of a mean atom's volume. The Mn has a moment of 3.67 μB. A real solute's may fluctuate or be screened, which this calculation can't show, and its size and heat depend on it. The cell has a net moment of 2.87 μB, along the solute's.", "On Cu the Mn would change the volume by +10.4 Å³, has a moment of 4.01 μB, and has 4 S at 2.36 Å. On S it would change the volume by +19.7 Å³, ends 1.70 Å off the site, has a moment of 3.66 μB, and has 3 S at 2.30 Å.", "No site between the atoms was calculated. Each cell was relaxed again after the Mn had been pushed 0.3 Å off its place, so that no symmetry could hold it. That gained no more than 0.02 eV. A lower form may still have been missed. Zero-point motion and the entropy of vibrations are left out.", "The remaining notes are on the crystal's structure and ground state.", "Another structure of this formula, one built by analogy with a form of Cu₃SbS₄, in space group I-42m, lies 14 meV per atom below the crystal."]}, "run_times": {"this_property": ["Choice of a supercell: 2 s on 16 vCPUs (AMD EPYC).", "r²SCAN single point (8 atoms, 1,024 k-points): 18 s on 4 vCPUs (Intel Xeon 6975P-C).", "r²SCAN single point, 2 runs (8 atoms, 1,024 k-points): 12 to 19 s each on 4 vCPUs (AMD EPYC).", "r²SCAN single point, 6 runs (64 atoms, spin-polarised): from 43 s (3×3×3 k-mesh) to 3.6 min (128 k-points) on 16 vCPUs (AMD EPYC), summing to 11 min.", "r²SCAN relaxation in a fixed cell, 12 runs (64 atoms, 3×3×3 k-mesh): from 18 s (4 steps) to 4.4 min (spin-polarised, 6 steps) on 16 vCPUs (AMD EPYC), summing to 21 min.", "Together these used 8.7 vCPU-hours.", "Its runs, timed or not, include those on the perfect crystal, but not any shared ones behind its elements' energies and its competing phases."]}}